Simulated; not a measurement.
{"material": "amorphous SiO₂/largely crystalline HfO₂ with an oxide layer of 75% Be and 25% Ga", "family": "dipole layers between amorphous silica and largely crystalline hafnia", "design": {"dopant": "Ga", "codopant": "Be", "share": 75}, "added_cations_1e14_per_cm2": {"Be": 5.44, "Ga": 1.81}, "method": "Learned potentials made this structure. NEP89 quenched the two films, and PET-MAD relaxed them, and then, with every mass set to 25 u, melted the middle of the stack at 5000 K, held it at 3200 K for 4.5 ps, cooled it to 1400 K in 9 ps and then to 100 K, and relaxed it. r²SCAN at 500 eV (PAW, Γ point, dipole correction) then relaxed it for up to 12 steps, towards 0.12 eV/Å. Atoms tagged 0 stayed where the potentials put them, and those tagged 2 moved as one body. The undoped stacks' and crystalline oxides' values were calculated beforehand in the DFT code, with the same PAW files. A threshold shift is the vacuum step of a blank, which is the same stack with a layer of HfO₂, less this stack's.", "check_against_measurements": "This method missed its check: for six elements, differences between mean shifts were 0.32 V off, where 0.25 was allowed and predicting no change gives 0.44. That supports a large change's direction, and not its size. The other quantities are unchecked. No measured shift was compared for Be. No measured shift was compared for Ga.", "limits": "There is no silicon channel, gate metal or fixed charge, and the layer was put at the interface by hand. The potentials have no explicit long-range electrostatics. PET-MAD's energies favour large dipoles more than r²SCAN's do, so it probably exaggerates differences between layers. The slab's free faces can set its gap. The melt's height is fixed by an assumed volume for each oxide, which the added thickness mostly repeats.", "note": "This is one small glass. Its step scatters from glass to glass by 0.6 to 1.2 V, depending on the layer, so only the mean of many is a prediction. A state's shares are as the DFT code divides it among the atoms, and another division would give other shares.", "zero_of_the_shifts": "The blank only adds HfO₂ to HfO₂, which should shift nothing, yet its vacuum step lies 0.26 ± 0.05 V from that of the stack with no layer, for an unknown cause. So the zero of these shifts is unsure by about that much, and those from the blank were mostly more negative than the measured ones.", "threshold_shift_of_all_cells_V": {"mean": 0.144, "standard_error": 0.078, "cells": 127, "mean_from_the_stack_with_no_layer": 0.412}, "r2SCAN": {"vacuum_step_hafnia_less_silica_eV": -1.62, "slab_gap_eV": 4.145, "highest_filled_state_shares": {"O": 0.94, "Si": 0.0, "Hf": 0.06, "Be": 0.0, "Ga": 0.0}, "lowest_empty_state_shares": {"O": 0.42, "Si": 0.0, "Hf": 0.55, "Be": 0.01, "Ga": 0.02}, "threshold_shift_V": -0.204, "largest_force_left_eV_per_angstrom": 0.12, "dopants": {"Be": {"effective_coordination_number": 3.43, "oxygen_bond_angstrom": 1.618, "share_of_its_oxygens_on_Si": 0.1, "share_of_its_oxygens_on_Hf": 0.9}, "Ga": {"effective_coordination_number": 3.89, "oxygen_bond_angstrom": 1.849, "share_of_its_oxygens_on_Si": 0.38, "share_of_its_oxygens_on_Hf": 0.75}}, "Si_O_Si_bridges": 44, "oxygens_on_one_Si": 8, "O_O_bonds": 0}, "structure_from_the_learned_potentials": {"cell_angstrom": [10.5, 10.5, 28.0], "elements": "O Si O O O O O O Si Si O O O Si O O O Si O O Si O O O Si Si O Si Si Si Si O O O O O O Si Si O Si O Si O O O O O Si Si O O O Si O O O Si O O Si O Si O O Si Si O O O O O Hf O O O Hf O O O O O O O O O Hf O Hf O O O O O O O Hf O O O O O Hf O Hf O O O Hf O Hf Hf Hf O O O Hf O Hf Hf O O O Hf Hf O Hf O Hf O O Hf O O O Hf O Hf Hf Hf O Hf O O O O Be O Be O Ga Be O Ga Be O O O O Be Be", "tags": "11000011000111110101000110110001100010001001010111000100100101010110100021211122221122221212212211122111121222221212111121122122212211111212211111111111111111111", "positions_angstrom": [[1.171, 4.716, 11.012], [0.735, 1.238, 9.489], [7.84, 9.416, 5.85], [8.157, 5.403, 7.639], [1.144, 0.239, 6.097], [3.814, 4.537, 5.837], [7.841, 9.512, 9.888], [6.444, 1.084, 10.026], [5.002, 1.686, 6.372], [2.759, 5.348, 6.8], [5.724, 2.92, 5.626], [5.554, 1.581, 14.622], [5.409, 9.329, 10.63], [4.653, 0.446, 13.956], [7.464, 8.4, 12.142], [3.144, 7.585, 14.43], [7.448, 3.324, 9.148], [10.287, 3.881, 11.061], [1.737, 1.59, 8.219], [3.786, 1.051, 12.656], [8.158, 5.497, 6.012], [0.932, 2.723, 5.899], [3.029, 6.828, 6.218], [9.282, 4.758, 10.114], [3.123, 7.92, 12.848], [9.995, 9.21, 8.902], [9.946, 8.66, 10.494], [2.186, 5.209, 12.142], [6.322, 9.556, 6.416], [4.019, 7.942, 6.834], [8.679, 4.283, 8.69], [5.25, 5.739, 10.212], [2.21, 6.808, 12.114], [1.177, 5.092, 6.699], [6.14, 9.698, 8.034], [0.122, 8.522, 5.854], [1.368, 1.496, 12.955], [4.744, 5.787, 8.696], [5.435, 4.437, 6.081], [9.903, 0.354, 8.952], [5.832, 8.786, 12.103], [5.652, 0.36, 5.756], [0.051, 3.935, 6.477], [6.191, 4.542, 12.441], [9.838, 3.474, 7.871], [5.091, 3.222, 10.282], [8.956, 8.503, 7.89], [1.781, 0.543, 10.587], [2.353, 0.444, 12.111], [6.099, 2.454, 9.284], [4.578, 7.365, 8.271], [5.369, 8.294, 6.002], [9.338, 4.465, 5.523], [8.624, 9.299, 11.278], [8.583, 6.984, 5.612], [2.973, 9.179, 6.743], [0.066, 2.452, 10.334], [1.333, 9.26, 6.7], [5.412, 1.902, 7.918], [1.649, 4.613, 13.579], [9.041, 8.372, 6.268], [5.649, 9.827, 13.324], [1.845, 1.586, 6.599], [8.957, 0.164, 12.053], [5.596, 4.886, 7.643], [5.098, 4.499, 11.284], [6.387, 10.055, 9.571], [3.397, 1.702, 6.19], [1.596, 0.886, 16.962], [3.217, 5.222, 8.383], [0.969, 8.95, 8.257], [6.674, 5.241, 5.382], [6.43, 7.738, 22.191], [9.327, 2.265, 18.812], [10.387, 5.999, 22.565], [9.459, 0.048, 16.859], [0.67, 7.714, 18.674], [9.075, 5.82, 18.925], [2.328, 9.496, 22.612], [5.133, 9.487, 22.561], [2.647, 4.24, 20.788], [10.428, 4.251, 20.602], [6.88, 1.707, 16.836], [2.793, 5.858, 16.138], [2.329, 5.99, 22.606], [7.903, 0.741, 20.8], [6.429, 0.739, 22.188], [7.575, 9.492, 22.618], [10.232, 4.188, 18.448], [10.434, 0.742, 20.605], [1.528, 8.346, 16.47], [10.379, 2.503, 22.556], [2.653, 0.74, 20.797], [0.332, 6.662, 14.923], [5.184, 7.732, 20.603], [7.906, 7.745, 20.807], [5.264, 7.761, 18.453], [3.631, 4.53, 11.98], [8.159, 5.634, 14.483], [5.176, 4.237, 20.595], [2.323, 2.495, 22.607], [4.358, 3.642, 17.948], [10.112, 8.748, 15.616], [9.248, 9.759, 19.102], [4.873, 2.449, 16.522], [10.436, 7.756, 20.612], [4.663, 7.686, 12.348], [7.9, 4.246, 20.795], [3.767, 5.99, 21.078], [7.57, 2.492, 22.606], [9.018, 5.995, 21.091], [1.179, 4.244, 22.185], [8.379, 6.379, 16.998], [5.182, 0.734, 20.6], [3.985, 9.386, 18.988], [5.132, 5.983, 22.557], [10.103, 4.763, 14.564], [3.649, 10.382, 15.108], [3.062, 9.854, 16.975], [7.874, 0.498, 18.007], [5.128, 2.49, 22.554], [6.646, 6.579, 17.755], [4.382, 0.853, 17.669], [1.185, 7.745, 22.195], [1.18, 0.744, 22.19], [4.418, 8.187, 16.665], [3.769, 9.491, 21.084], [7.575, 5.988, 22.616], [9.013, 2.496, 21.082], [6.234, 3.74, 15.523], [10.385, 9.503, 22.576], [3.764, 2.491, 21.077], [3.023, 2.715, 15.593], [9.514, 4.682, 16.59], [0.467, 2.878, 15.14], [9.718, 1.332, 13.482], [1.417, 3.369, 17.733], [6.425, 4.24, 22.183], [0.264, 0.542, 18.462], [9.022, 9.496, 21.096], [2.654, 7.743, 20.8], [2.908, 4.95, 17.793], [1.5, 9.517, 18.75], [3.902, 6.303, 18.934], [8.294, 2.106, 14.447], [2.458, 9.365, 12.496], [1.59, 2.404, 16.44], [1.19, 5.801, 18.622], [1.936, 7.002, 15.466], [8.233, 7.941, 15.484], [6.361, 4.929, 14.196], [4.477, 7.334, 15.323], [10.296, 10.135, 14.315], [2.031, 2.846, 14.078], [7.375, 7.07, 14.585], [5.848, 6.705, 14.708], [9.816, 3.643, 12.618], [6.429, 9.742, 18.487], [9.667, 7.823, 17.471], [5.071, 0.063, 18.85], [6.996, 2.249, 15.205]]}, "structure_after_r2SCAN": {"cell_angstrom": [10.5, 10.5, 28.0], "elements": "O Si O O O O O O Si Si O O O Si O O O Si O O Si O O O Si Si O Si Si Si Si O O O O O O Si Si O Si O Si O O O O O Si Si O O O Si O O O Si O O Si O Si O O Si Si O O O O O Hf O O O Hf O O O O O O O O O Hf O Hf O O O O O O O Hf O O O O O Hf O Hf O O O Hf O Hf Hf Hf O O O Hf O Hf Hf O O O Hf Hf O Hf O Hf O O Hf O O O Hf O Hf Hf Hf O Hf O O O O Be O Be O Ga Be O Ga Be O O O O Be Be", "tags": "11000011000111110101000110110001100010001001010111000100100101010110100021211122221122221212212211122111121222221212111121122122212211111212211111111111111111111", "positions_angstrom": [[1.263, 4.549, 10.888], [0.745, 1.199, 9.462], [7.84, 9.416, 5.85], [8.157, 5.403, 7.639], [1.144, 0.239, 6.097], [3.814, 4.537, 5.837], [7.862, 9.491, 9.869], [6.487, 1.072, 10.016], [5.002, 1.686, 6.372], [2.759, 5.348, 6.8], [5.724, 2.92, 5.626], [5.593, 1.485, 14.413], [5.424, 9.3, 10.585], [4.701, 0.32, 13.794], [7.464, 8.234, 12.039], [3.141, 7.4, 14.259], [7.448, 3.324, 9.148], [10.32, 3.825, 10.985], [1.737, 1.59, 8.219], [3.852, 0.885, 12.473], [8.158, 5.497, 6.012], [0.932, 2.723, 5.899], [3.029, 6.828, 6.218], [9.323, 4.756, 10.092], [3.107, 7.795, 12.688], [9.995, 9.21, 8.902], [9.955, 8.597, 10.463], [2.222, 5.108, 12.033], [6.322, 9.556, 6.416], [4.019, 7.942, 6.834], [8.679, 4.283, 8.69], [5.283, 5.707, 10.196], [2.185, 6.704, 11.936], [1.177, 5.092, 6.699], [6.14, 9.698, 8.034], [0.122, 8.522, 5.854], [1.429, 1.385, 12.821], [4.744, 5.787, 8.696], [5.435, 4.437, 6.081], [9.903, 0.354, 8.952], [5.844, 8.653, 12.008], [5.652, 0.36, 5.756], [0.051, 3.935, 6.477], [6.27, 4.426, 12.352], [9.838, 3.474, 7.871], [5.066, 3.182, 10.233], [8.956, 8.503, 7.89], [1.797, 0.436, 10.483], [2.392, 0.318, 11.987], [6.113, 2.431, 9.272], [4.578, 7.365, 8.271], [5.369, 8.294, 6.002], [9.338, 4.465, 5.523], [8.625, 9.195, 11.251], [8.583, 6.984, 5.612], [2.973, 9.179, 6.743], [0.041, 2.37, 10.325], [1.333, 9.26, 6.7], [5.412, 1.902, 7.918], [1.673, 4.506, 13.458], [9.041, 8.372, 6.268], [5.697, 9.655, 13.26], [1.845, 1.586, 6.599], [8.946, 0.032, 12.064], [5.596, 4.886, 7.643], [5.142, 4.446, 11.237], [6.414, 10.047, 9.56], [3.397, 1.702, 6.19], [1.598, 0.649, 16.695], [3.217, 5.222, 8.383], [0.969, 8.95, 8.257], [6.674, 5.241, 5.382], [6.434, 7.486, 21.924], [9.299, 2.022, 18.58], [10.39, 5.748, 22.298], [9.458, -0.161, 16.633], [0.777, 7.494, 18.416], [9.001, 5.533, 18.676], [2.332, 9.244, 22.345], [5.137, 9.235, 22.294], [2.65, 3.988, 20.521], [10.431, 3.999, 20.334], [6.891, 1.482, 16.63], [2.696, 5.582, 15.939], [2.332, 5.738, 22.339], [7.906, 0.489, 20.533], [6.432, 0.487, 21.921], [7.578, 9.24, 22.351], [10.204, 3.947, 18.216], [10.437, 0.49, 20.338], [1.566, 8.098, 16.328], [10.382, 2.251, 22.288], [2.656, 0.489, 20.53], [0.321, 6.52, 14.725], [5.187, 7.48, 20.336], [7.909, 7.493, 20.54], [5.265, 7.519, 18.194], [3.698, 4.489, 11.971], [8.169, 5.513, 14.405], [5.18, 3.985, 20.328], [2.326, 2.243, 22.34], [4.314, 3.364, 17.816], [10.131, 8.547, 15.445], [9.245, 9.536, 18.845], [4.897, 2.244, 16.36], [10.439, 7.505, 20.345], [4.644, 7.578, 12.19], [7.903, 3.995, 20.528], [3.77, 5.738, 20.811], [7.573, 2.24, 22.339], [9.021, 5.743, 20.824], [1.182, 3.992, 21.918], [8.4, 6.159, 16.761], [5.186, 0.482, 20.333], [3.985, 9.144, 18.74], [5.135, 5.731, 22.29], [10.116, 4.608, 14.39], [3.682, 10.257, 14.924], [3.083, 9.663, 16.772], [7.865, 0.261, 17.812], [5.131, 2.238, 22.287], [6.644, 6.375, 17.455], [4.408, 0.627, 17.474], [1.188, 7.493, 21.928], [1.183, 0.492, 21.922], [4.432, 8.007, 16.427], [3.772, 9.239, 20.816], [7.578, 5.736, 22.349], [9.016, 2.244, 20.814], [6.264, 3.602, 15.44], [10.388, 9.251, 22.309], [3.767, 2.239, 20.81], [3.046, 2.553, 15.436], [9.547, 4.462, 16.371], [0.501, 2.672, 14.939], [9.8, 1.186, 13.46], [1.386, 3.07, 17.549], [6.428, 3.988, 21.916], [0.261, 0.344, 18.205], [9.025, 9.244, 20.828], [2.657, 7.491, 20.533], [2.864, 4.672, 17.582], [1.507, 9.344, 18.542], [3.879, 6.069, 18.659], [8.356, 2.032, 14.347], [2.446, 9.242, 12.375], [1.6, 2.169, 16.229], [1.167, 5.534, 18.421], [1.939, 6.791, 15.288], [8.25, 7.837, 15.298], [6.393, 4.785, 14.112], [4.531, 7.235, 15.07], [10.418, 9.969, 14.191], [2.087, 2.747, 13.917], [7.389, 6.962, 14.413], [5.868, 6.59, 14.495], [9.828, 3.633, 12.527], [6.424, 9.49, 18.265], [9.719, 7.561, 17.289], [5.083, -0.188, 18.63], [7.031, 2.121, 15.07]]}, "run_times": ["melt and quench of 2 cells with the learned potential PET-MAD, 64 runs (161 atoms): 1,880 to 5,848 s each on 4 vCPUs (AMD EPYC, Intel Xeon).", "r²SCAN relaxation, 127 runs (161 atoms): 128 to 845 s each on 16 vCPUs (AMD EPYC, Intel Xeon).", "HSE06 single point, 4 runs (161 atoms): 317 to 617 s each on 16 vCPUs (AMD EPYC)."]}